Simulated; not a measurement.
{"material": "amorphous SiO₂/largely crystalline HfO₂ with an oxide layer of 50% Ca and 50% Mg", "family": "dipole layers between amorphous silica and largely crystalline hafnia", "design": {"dopant": "Mg", "codopant": "Ca", "share": 50}, "added_cations_1e14_per_cm2": {"Ca": 3.63, "Mg": 3.63}, "method": "Learned potentials made this structure. NEP89 quenched the two films, and PET-MAD relaxed them, and then, with every mass set to 25 u, melted the middle of the stack at 5000 K, held it at 3200 K for 4.5 ps, cooled it to 1400 K in 9 ps and then to 100 K, and relaxed it. r²SCAN at 500 eV (PAW, Γ point, dipole correction) then relaxed it for up to 12 steps, towards 0.12 eV/Å. Atoms tagged 0 stayed where the potentials put them, and those tagged 2 moved as one body. The undoped stacks' and crystalline oxides' values were calculated beforehand in the DFT code, with the same PAW files. A threshold shift is the vacuum step of a blank, which is the same stack with a layer of HfO₂, less this stack's.", "check_against_measurements": "This method missed its check: for six elements, differences between mean shifts were 0.32 V off, where 0.25 was allowed and predicting no change gives 0.44. That supports a large change's direction, and not its size. The other quantities are unchecked. No measured shift was compared for Ca.", "limits": "There is no silicon channel, gate metal or fixed charge, and the layer was put at the interface by hand. The potentials have no explicit long-range electrostatics. PET-MAD's energies favour large dipoles more than r²SCAN's do, so it probably exaggerates differences between layers. The slab's free faces can set its gap. The melt's height is fixed by an assumed volume for each oxide, which the added thickness mostly repeats.", "note": "This is one small glass. Its step scatters from glass to glass by 0.6 to 1.2 V, depending on the layer, so only the mean of many is a prediction. A state's shares are as the DFT code divides it among the atoms, and another division would give other shares.", "zero_of_the_shifts": "The blank only adds HfO₂ to HfO₂, which should shift nothing, yet its vacuum step lies 0.26 ± 0.05 V from that of the stack with no layer, for an unknown cause. So the zero of these shifts is unsure by about that much, and those from the blank were mostly more negative than the measured ones.", "threshold_shift_of_all_cells_V": {"mean": -0.598, "standard_error": 0.076, "cells": 128, "mean_from_the_stack_with_no_layer": -0.333}, "r2SCAN": {"vacuum_step_hafnia_less_silica_eV": -1.252, "slab_gap_eV": 4.276, "highest_filled_state_shares": {"O": 0.96, "Si": 0.0, "Hf": 0.04, "Ca": 0.0, "Mg": 0.0}, "lowest_empty_state_shares": {"O": 0.41, "Si": 0.01, "Hf": 0.55, "Ca": 0.01, "Mg": 0.02}, "threshold_shift_V": -0.428, "largest_force_left_eV_per_angstrom": 0.068, "dopants": {"Ca": {"effective_coordination_number": 4.8, "oxygen_bond_angstrom": 2.336, "share_of_its_oxygens_on_Si": 0.58, "share_of_its_oxygens_on_Hf": 0.47}, "Mg": {"effective_coordination_number": 3.7, "oxygen_bond_angstrom": 1.985, "share_of_its_oxygens_on_Si": 0.79, "share_of_its_oxygens_on_Hf": 0.36}}, "Si_O_Si_bridges": 40, "oxygens_on_one_Si": 16, "O_O_bonds": 0}, "structure_from_the_learned_potentials": {"cell_angstrom": [10.5, 10.5, 29.0], "elements": "O O Si O O Si O Si Si O O O Si O O O O O O O O O O Si O O O O O Si Si O Si Si O O O O Si O O O O Si Si O Si Si Si O O Si Si O Si O O O Si O O O Si O Si O O Si O O O Si O O Hf O O O Hf O Hf O O O O O O Hf O O Hf O O O O O Hf O Hf O Hf O Hf O Hf Hf O Hf Hf Hf O Hf O O Hf O O Hf O Hf O Hf O O O O O O O O Hf Hf O Hf O O O O Hf O Hf O O O Ca Mg Ca O O O Mg O O Mg Ca O O O Ca Mg", "tags": "1011100100000111101111000110011001011110001000101000001011010010000110101212212112111221121111211222112222122221212121221122122111121112222112121111111111111111", "positions_angstrom": [[6.628, 7.89, 11.529], [4.267, 9.809, 9.068], [3.064, 0.039, 16.536], [7.881, 0.799, 13.647], [9.177, 2.886, 14.475], [1.011, 0.326, 7.02], [6.202, 9.382, 7.147], [5.098, 3.437, 13.5], [4.406, 6.244, 7.489], [1.91, 1.123, 5.919], [3.037, 5.492, 7.88], [6.726, 3.792, 5.459], [10.164, 8.204, 6.908], [1.085, 6.655, 10.39], [6.552, 3.025, 14.117], [9.875, 2.529, 17.98], [8.104, 2.796, 11.962], [7.624, 4.59, 7.878], [1.984, 9.488, 10.733], [4.76, 2.195, 12.49], [7.895, 4.364, 19.482], [3.486, 1.104, 10.467], [8.337, 10.475, 8.138], [10.288, 6.881, 9.449], [7.386, 8.302, 9.186], [1.903, 4.169, 9.661], [8.979, 9.112, 11.584], [5.408, 3.419, 7.741], [9.9, 5.67, 8.443], [4.855, 1.04, 11.32], [3.951, 6.034, 12.95], [10.489, 1.35, 7.726], [3.357, 1.663, 6.446], [1.652, 5.143, 10.964], [8.288, 2.269, 6.806], [0.687, 4.57, 12.056], [3.041, 5.645, 11.695], [1.09, 8.131, 13.425], [8.007, 8.131, 10.693], [9.252, 4.658, 5.956], [2.946, 2.609, 7.726], [0.332, 9.541, 6.294], [6.475, 8.917, 13.912], [2.288, 4.052, 8.055], [7.985, 3.82, 6.487], [8.599, 2.178, 9.442], [7.432, 2.468, 10.538], [4.647, 9.438, 7.526], [2.802, 10.285, 9.656], [0.233, 6.815, 6.272], [1.908, 10.267, 8.244], [6.268, 4.406, 8.73], [8.918, 1.454, 8.044], [4.84, 5.424, 6.123], [0.159, 7.962, 14.745], [10.433, 8.205, 8.522], [5.032, 10.1, 12.122], [6.57, 3.811, 10.173], [7.622, 9.087, 7.801], [9.05, 6.892, 10.506], [4.16, 0.255, 6.673], [5.475, 5.844, 8.698], [7.987, 2.391, 13.533], [4.175, 7.852, 7.279], [10.364, 5.351, 6.911], [8.543, 8.26, 6.748], [1.026, 4.237, 7.054], [5.641, 8.635, 12.575], [4.352, 7.642, 12.846], [4.233, 2.712, 5.529], [6.301, 1.282, 10.58], [5.255, 3.833, 6.144], [1.321, 4.16, 15.991], [6.695, 0.752, 23.48], [8.39, 2.439, 19.612], [6.698, 4.252, 23.49], [1.444, 0.75, 23.481], [2.651, 0.716, 19.477], [2.74, 9.493, 23.112], [5.294, 9.242, 18.009], [9.006, 6.03, 19.466], [9.466, 2.5, 21.721], [10.156, 0.792, 19.957], [4.271, 0.982, 17.215], [10.45, 4.505, 19.849], [9.137, 7.752, 23.533], [6.744, 5.999, 21.529], [3.204, 4.664, 16.045], [7.908, 7.714, 19.878], [6.74, 9.502, 21.523], [3.799, 6.051, 19.413], [5.077, 0.69, 19.833], [5.062, 7.687, 19.968], [7.92, 8.991, 17.669], [6.744, 2.509, 21.527], [2.75, 9.315, 17.626], [0.692, 4.303, 17.978], [1.492, 5.996, 21.529], [2.742, 2.496, 23.114], [6.696, 7.753, 23.482], [9.094, 9.403, 19.438], [2.035, 2.946, 18.59], [7.992, 9.499, 23.107], [4.212, 9.495, 21.721], [0.078, 0.75, 22.007], [7.993, 2.498, 23.111], [7.175, 0.821, 16.23], [7.992, 5.999, 23.114], [2.741, 5.994, 23.116], [0.077, 7.749, 22.008], [3.886, 7.746, 23.539], [6.418, 0.444, 17.935], [3.89, 4.244, 23.541], [6.546, 2.405, 18.532], [5.326, 7.746, 22.011], [2.621, 7.774, 19.54], [4.215, 5.997, 21.728], [0.991, 1.109, 18.47], [1.444, 7.746, 23.484], [0.081, 4.25, 22.011], [4.599, 4.213, 19.873], [3.815, 9.51, 19.438], [9.137, 0.747, 23.532], [9.464, 9.5, 21.715], [10.257, 6.244, 17.777], [3.885, 0.741, 23.534], [1.495, 2.506, 21.528], [7.705, 6.284, 17.614], [4.273, 3.643, 17.33], [1.644, 0.865, 16.53], [6.464, 7.668, 18.442], [5.331, 4.249, 22.015], [5.015, 6.276, 17.854], [4.041, 2.399, 18.972], [3.582, 9.91, 15.144], [4.217, 2.499, 21.727], [1.49, 9.497, 21.525], [9.14, 4.247, 23.535], [5.326, 0.747, 22.009], [2.337, 5.705, 17.949], [1.22, 7.83, 18.088], [1.448, 4.249, 23.489], [10.424, 7.739, 19.83], [9.465, 5.999, 21.725], [5.679, 0.491, 14.617], [0.616, 8.568, 11.592], [9.344, 0.92, 15.749], [5.18, 4.964, 12.926], [9.703, 6.655, 14.87], [9.576, 9.18, 14.947], [2.833, 8.191, 14.505], [7.814, 0.478, 19.401], [3.985, 3.438, 14.653], [8.313, 9.466, 13.426], [10.498, 4.627, 14.086], [1.293, 7.896, 15.947], [0.093, 9.613, 18.053], [3.283, 6.121, 14.469], [6.388, 4.42, 17.699], [8.784, 7.451, 16.476]]}, "structure_after_r2SCAN": {"cell_angstrom": [10.5, 10.5, 29.0], "elements": "O O Si O O Si O Si Si O O O Si O O O O O O O O O O Si O O O O O Si Si O Si Si O O O O Si O O O O Si Si O Si Si Si O O Si Si O Si O O O Si O O O Si O Si O O Si O O O Si O O Hf O O O Hf O Hf O O O O O O Hf O O Hf O O O O O Hf O Hf O Hf O Hf O Hf Hf O Hf Hf Hf O Hf O O Hf O O Hf O Hf O Hf O O O O O O O O Hf Hf O Hf O O O O Hf O Hf O O O Ca Mg Ca O O O Mg O O Mg Ca O O O Ca Mg", "tags": "1011100100000111101111000110011001011110001000101000001011010010000110101212212112111221121111211222112222122221212121221122122111121112222112121111111111111111", "positions_angstrom": [[6.645, 7.817, 11.518], [4.267, 9.809, 9.068], [2.912, -0.278, 16.372], [7.722, 0.763, 13.538], [9.147, 2.778, 14.437], [1.011, 0.326, 7.02], [6.202, 9.382, 7.147], [5.105, 3.372, 13.452], [4.406, 6.244, 7.489], [1.91, 1.123, 5.919], [3.037, 5.492, 7.88], [6.726, 3.792, 5.459], [10.164, 8.204, 6.908], [1.11, 6.618, 10.328], [6.546, 3.032, 14.146], [9.731, 2.139, 17.765], [8.06, 2.801, 11.952], [7.624, 4.59, 7.878], [1.97, 9.506, 10.728], [4.833, 2.076, 12.489], [7.726, 3.922, 19.26], [3.489, 1.113, 10.444], [8.337, 10.475, 8.138], [10.288, 6.881, 9.449], [7.386, 8.302, 9.186], [1.884, 4.115, 9.637], [8.94, 9.157, 11.525], [5.408, 3.419, 7.741], [9.9, 5.67, 8.443], [4.876, 0.974, 11.263], [3.938, 5.918, 12.876], [10.489, 1.35, 7.726], [3.357, 1.663, 6.446], [1.612, 5.106, 10.913], [8.288, 2.269, 6.806], [0.602, 4.531, 11.959], [3.023, 5.516, 11.638], [1.022, 7.957, 13.29], [8.002, 8.123, 10.678], [9.252, 4.658, 5.956], [2.946, 2.609, 7.726], [0.332, 9.541, 6.294], [6.375, 8.854, 13.866], [2.288, 4.052, 8.055], [7.985, 3.82, 6.487], [8.599, 2.178, 9.442], [7.416, 2.455, 10.52], [4.647, 9.438, 7.526], [2.798, 10.291, 9.651], [0.233, 6.815, 6.272], [1.908, 10.267, 8.244], [6.268, 4.406, 8.73], [8.918, 1.454, 8.044], [4.84, 5.424, 6.123], [0.029, 7.868, 14.575], [10.433, 8.205, 8.522], [5.008, 10.003, 12.004], [6.55, 3.795, 10.166], [7.622, 9.087, 7.801], [9.072, 6.905, 10.521], [4.16, 0.255, 6.673], [5.475, 5.844, 8.698], [7.927, 2.341, 13.505], [4.175, 7.852, 7.279], [10.364, 5.351, 6.911], [8.543, 8.26, 6.748], [1.026, 4.237, 7.054], [5.59, 8.541, 12.512], [4.323, 7.523, 12.742], [4.233, 2.712, 5.529], [6.309, 1.245, 10.518], [5.255, 3.833, 6.144], [1.281, 3.952, 15.827], [6.534, 0.336, 23.265], [8.192, 2.014, 19.46], [6.537, 3.836, 23.274], [1.282, 0.334, 23.265], [2.516, 0.312, 19.307], [2.578, 9.076, 22.896], [5.172, 8.84, 17.782], [8.827, 5.591, 19.268], [9.304, 2.084, 21.506], [9.956, 0.405, 19.759], [4.141, 0.629, 17.054], [10.288, 4.108, 19.639], [8.975, 7.336, 23.317], [6.582, 5.582, 21.313], [3.153, 4.524, 16.007], [7.723, 7.28, 19.637], [6.578, 9.086, 21.308], [3.645, 5.661, 19.235], [4.937, 0.26, 19.646], [4.947, 7.246, 19.725], [7.831, 8.496, 17.427], [6.583, 2.092, 21.311], [2.628, 8.956, 17.423], [0.543, 3.871, 17.769], [1.33, 5.58, 21.313], [2.58, 2.08, 22.899], [6.534, 7.337, 23.266], [8.924, 8.974, 19.206], [1.882, 2.563, 18.439], [7.83, 9.082, 22.891], [4.05, 9.078, 21.506], [-0.084, 0.334, 21.791], [7.831, 2.082, 22.895], [7.079, 0.586, 16.105], [7.831, 5.583, 22.898], [2.579, 5.578, 22.9], [-0.084, 7.333, 21.792], [3.724, 7.33, 23.323], [6.245, 0.073, 17.734], [3.728, 3.828, 23.325], [6.3, 2.007, 18.413], [5.164, 7.33, 21.795], [2.491, 7.412, 19.367], [4.053, 5.58, 21.512], [0.851, 0.718, 18.338], [1.282, 7.33, 23.268], [-0.081, 3.833, 21.796], [4.446, 3.838, 19.7], [3.693, 9.113, 19.222], [8.975, 0.33, 23.316], [9.302, 9.084, 21.5], [10.068, 5.846, 17.554], [3.723, 0.325, 23.318], [1.333, 2.09, 21.312], [7.506, 5.786, 17.402], [4.078, 3.273, 17.195], [1.493, 0.537, 16.394], [6.303, 7.229, 18.164], [5.17, 3.832, 21.799], [4.766, 5.855, 17.544], [3.905, 2.02, 18.818], [3.444, 9.681, 14.957], [4.055, 2.082, 21.512], [1.329, 9.081, 21.309], [8.978, 3.831, 23.319], [5.164, 0.33, 21.793], [2.142, 5.358, 17.852], [1.078, 7.444, 17.923], [1.286, 3.833, 23.273], [10.257, 7.312, 19.621], [9.303, 5.583, 21.509], [5.523, 0.401, 14.494], [0.534, 8.672, 11.57], [9.302, 0.786, 15.648], [5.192, 4.878, 12.836], [9.501, 6.602, 14.615], [9.621, 9.208, 14.683], [2.715, 7.97, 14.367], [7.647, 0.05, 19.168], [3.973, 3.361, 14.569], [8.204, 9.436, 13.359], [10.449, 4.543, 13.976], [1.112, 7.612, 15.8], [-0.022, 9.229, 17.914], [3.262, 5.982, 14.385], [6.257, 3.923, 17.364], [8.696, 6.886, 16.358]]}, "run_times": ["melt and quench of 2 cells with the learned potential PET-MAD, 64 runs (160 atoms): 2,110 to 10,808 s each on 4 vCPUs (AMD EPYC, Intel Xeon).", "r²SCAN relaxation, 128 runs (160 atoms): 82 to 822 s each on 16 vCPUs (AMD EPYC, Intel Xeon).", "HSE06 single point, 4 runs (160 atoms): 378 to 899 s each on 16 vCPUs (AMD EPYC, Intel Xeon)."]}